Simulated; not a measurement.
{"formula": "SmFeO3", "space_group": "Pnma", "property": "relaxed structure and ground state", "method": {"name": "PBEsol", "program": "VASP 6.6.1", "in_general": "The crystal is relaxed with density functional theory in VASP, a plane-wave PAW code, using PBEsol, a GGA functional, with spin. DFT starts from a learned potential's guess (PET-MAD or PET-OMat) where that lies near the starting structure, and from the starting structure too where the guess goes far. A few collinear magnetic orders are tried wherever a moment survives, and the relaxation keeps the starting symmetry unless such an order lowers it. All this is at 0 K, for perfectly ordered crystals, without zero-point energy, spin–orbit coupling, a Hubbard U or long-range dispersion forces. VASP gives the energies, forces and stresses, and our own optimiser moves the atoms and the cell, with the stress corrected for the finite cutoff.", "caveats": ["Sm's empty 4f level may really lie below the conduction band, and narrow the gap.", "Holding 4f in the core can leave false steps in formation energy against La and Lu, which keep it in the valence. We haven't measured them in PBEsol. A frozen 4f shell overstates the lanthanides' contraction. In our r²SCAN tests against measured cells, insulators' volumes were typically 2% too large with Pr or Nd and 1 to 2% too small with Dy to Tm, against 0.5% too large with Y, La or Lu.", "Our PAW files hold the 4f electrons of Sm in the core, as those of a trivalent ion, so its 4f moments and levels are left out unless a method treats that shell by name."]}, "notes": ["Sm is calculated as trivalent, with its 4f electrons held in the core, so their moment and levels are left out.", "Holding 4f in the core can leave false steps in formation energy against La and Lu, which keep it in the valence. We haven't measured them in PBEsol. A frozen 4f shell overstates the lanthanides' contraction. In our r²SCAN tests against measured cells, insulators' volumes were typically 2% too large with Pr or Nd and 1 to 2% too small with Dy to Tm, against 0.5% too large with Y, La or Lu. Sm's empty 4f level may really lie below the conduction band, and narrow the gap."], "structure": {"cell": {"a": 5.635, "b": 7.607, "c": 5.314}, "sites": [["Sm", "4c", 0.0668, 0.25, 0.5177], ["Fe", "4a", 0, 0, 0], ["O", "4c", 0.4704, 0.25, 0.4029], ["O", "8d", 0.1988, 0.5504, 0.3023]], "relaxed_in": "PBEsol", "starting_structure": "a measured one from the Crystallography Open Database", "before_relaxation": {"space_group": "Pnma", "cell": {"a": 5.592, "b": 7.706, "c": 5.398}, "sites": [["Sm", "4c", 0.0555, 0.25, 0.5147], ["Fe", "4a", 0, 0, 0], ["O", "4c", 0.474, 0.25, 0.408], ["O", "8d", 0.199, 0.545, 0.303]]}}, "values": {"volume_Å3_per_atom": 11.39, "density_g_per_cm3": 7.41, "formation_energy_eV_per_atom": -2.452, "band_gap_eV": 0.4, "least_direct_gap_eV": 0.4, "magnetic_order_without_4f_moments": "antiferromagnetic", "net_spin_moment_without_4f_moments_μB_per_formula_unit": 0.0, "largest_atomic_spin_moment_without_4f_moments_μB": 3.46}, "measured": ["Measured at an unlisted temperature: a = 5.592 Å, b = 7.706 Å and c = 5.398 Å (Sangaletti et al., Journal of the European Ceramic Society 21, 719, 2001; COD 1526441). The relaxed volume is 2.1% smaller. In the measured cell, the relaxed fractional coordinates put every atom within 0.07 Å of its measured place."], "notes_on_the_results": {"notes": ["Relaxed SmFeO₃: space group Pnma, 20 atoms in the primitive cell, 11.39 Å³ per atom, 7.41 g/cm³", "Neighbours: Sm has 8 O at 2.30 to 2.66 Å [1 more O at 3.13 Å]. Fe has 6 O (2 at 1.98, 2 at 2.00 and 2 at 2.03 Å) [FeO₆ octahedron]. O1 has 2 Fe at 1.98 Å (148° apart) and 2 Sm at 2.30 and 2.35 Å. O2 has 2 Fe at 2.00 and 2.03 Å (148° apart) and 3 Sm (1 at 2.34, 1 at 2.52 and 1 at 2.66 Å). The shortest Sm–Fe distance is 3.10 Å, Sm–Sm 3.75 Å and Fe–Fe 3.80 Å.", "Formation energy: −2.452 eV per atom, from rhombohedral Sm (space group R-3m), hcp Fe (space group P6_3/mmc, antiferromagnetic in PBEsol, unlike the real metal; PBEsol puts this form 36 meV per atom lower than bcc Fe) and O₂ molecules.", "Magnetism: antiferromagnetic, with no net moment. Spins are opposed in all of the Fe–Fe pairs at 3.80 Å and in all at 3.87 Å. The spins form alternating (110) layers, 2.3 Å apart. The pairs that O bridges at over 140° are Fe–O–Fe at 3.80 Å (148°) and 3.87 Å (148°), all opposed. The moments within atomic spheres, whose radii are about 0.4 of each atom's shortest bond and so grow with it, are Fe ±3.46 μB. Sm's 4f moment is left out, since its 4f electrons are held in the core.", "This is the lowest state found from 30 collinear starts. On one structure close to the final one, rougher runs with fewer k-points give the states these energies in meV per Fe, by the share of Fe–Fe pairs that are opposed: this order (all at 3.80 Å and all at 3.87 Å), −144; none at 3.80 Å and all at 3.87 Å, −60; none at 3.80 Å and half at 3.87 Å, −18.7; half at 3.80 Å and half at 3.87 Å, −16.5; parallel, 0. With each relaxed and with the full k-points, this state lies 56 meV per Fe below parallel spins. The list leaves out further states, from −6.5 up. In the list, the states at −60, −18.7, −16.5 and 0 are metals.", "Band gap (PBEsol): 0.40 eV, direct, at the zone-boundary point k = (0, 0.5, 0.5). Here k is in the reciprocal axes of the conventional cell."]}, "run_times": {"this_calculation": ["VASP, PBEsol single point, 38 runs: from 64 s (20 atoms, 24 k-points, spin-polarised, light settings) to 44 min (80 atoms, 16 k-points, spin-polarised, light settings) on 32 vCPUs, summing to 3.4 h.", "The learned potential PET-OMat, finite-difference Hessian to precondition DFT's relaxation, 8 runs: from 10 s (20 atoms) to 18 s (40 atoms) on 4 vCPUs (AMD EPYC), summing to 1.9 min.", "VASP, PBEsol relaxation, 8 runs (spin-polarised): from 7.2 min (20 atoms, 54 k-points, 5 steps) to 3.6 h (40 atoms, 48 k-points, 17 steps) on 32 vCPUs, summing to 8.2 h.", "VASP, PBEsol single point with band energies (20 atoms, 96 k-points, bands at 171 k-points, spin-polarised): 12 min on 32 vCPUs (AMD EPYC).", "Together these used 376 vCPU-hours."]}}